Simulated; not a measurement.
{"formula": "NaHgCl3", "space_group": "Pnma", "property": "refractive index and optical absorption", "method": {"name": "r²SCAN+rVV10 by independent particles, moved to HSE06's gap, without excitons, local fields, phonons or spin–orbit coupling", "program": "dft", "known_error": "In our tests on 54 crystals with direct gaps over 1.2 eV, it missed the refractive index measured below the gap by 3% on average, while Abbe numbers were about a quarter too high, and absorption near the edge was often only half the measured."}, "notes": ["If p, d or f levels of Hg form a band edge, spin–orbit coupling mixes them, which can brighten a weak or forbidden transition, though not one that parity forbids, and can shrink the spread between polarisations.", "The onsets share the error of HSE06's gap. In our tests on 150 semiconductors to which it gave 1 to 4 eV, HSE06 missed the measured gap by 0.3 eV on average, and was up to about 1 eV too narrow in ionic ones.", "The remaining notes are on the crystal's structure and ground state.", "The gap of a halide in r²SCAN+rVV10 is typically 25 to 35% too narrow, by our tests."], "caution": "The crystal's structure or ground state is in some doubt; see the notes after the results.", "structure": {"cell": {"a": 8.219, "b": 4.063, "c": 15.493}, "sites": [["Na", "4c", 0.1287, 0.25, 0.0985], ["Hg", "4c", 0.1542, 0.25, 0.406], ["Cl", "4c", 0.1111, 0.25, 0.9151], ["Cl", "4c", 0.1478, 0.25, 0.5628], ["Cl", "4c", 0.5418, 0.25, 0.2327]], "relaxed_in": "r²SCAN+rVV10", "starting_structure": "a calculated one from the Materials Project"}, "values": {"refractive_index_at_long_wavelengths": 1.8, "electronic_permittivity": 3.25, "refractive_index_at_589_nm": 1.84, "refractive_index_at_589_nm_by_polarisation": {"along a": 1.81, "along b": 1.77, "along c": 1.95}, "birefringence_at_long_wavelengths": 0.159, "birefringence_at_589_nm": 0.175, "abbe_number": 27, "onset_of_direct_absorption_at_1_per_μm_eV": 4.19, "onset_above_band_gap_eV": 0.29, "onset_of_direct_absorption_at_10_per_μm_eV": 4.72, "direct_absorption_at_589_nm_per_μm": 0, "efficiency_of_an_ideal_solar_cell_0.5_μm_thick_by_direct_absorption_percent": 0.0}, "ground_state": {"method": "r²SCAN+rVV10", "program": "dft", "energy_above_hull_meV_per_atom": 46, "magnetic_order": "none"}, "notes_on_the_results": {"notes": ["Every transition is moved up by 0.93 eV, which makes the least direct gap 4.11 eV, as in HSE06. The band gap in HSE06 is 3.90 eV, and without phonons nothing is absorbed between the two.", "The transition across r²SCAN+rVV10's least direct gap, at Γ, is weak: its Kane energy 2|p|²/m is 0.70 eV, as a mean over polarisations (0.00 along a, 2.1 along b and 0.00 along c). That is summed over the 2 transitions within about 0.03 eV of the lowest. The first transition at that point whose mean Kane energy is 1 eV or more lies 0.15 eV higher.", "Some polarisation reaches 1 per μm at 4.12 eV, and at 4.32 eV all of them do, a spread of 0.20 eV. By axis, it is first reached at 4.22 eV along a, 4.12 eV along b and 4.32 eV along c.", "Up to 11 eV, the mean ε₂, smoothed, has peaks of 2.0 at 5.4 eV, 4.0 at 6.8 eV and 3.6 at 8.5 eV.", "The remaining notes are on the crystal's structure and ground state.", "The crystal's relaxation moved far from the starting structure."]}, "run_times": {"this_property": ["HSE06 single point with band energies (20 atoms, 18 k-points, bands at 7 k-points): 50 s on 16 vCPUs (AMD EPYC).", "r²SCAN+rVV10 single point with independent-particle optics, 2 runs (20 atoms, 36 k-points): 54 s (1 k-point for the optics, 41 empty bands) and 13 min (94 empty bands) on 4 vCPUs (AMD EPYC).", "Together these used 68 vCPU-minutes."]}}